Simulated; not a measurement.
{"formula": "RbPuBr5", "space_group": "C2/c", "property": "refractive index and optical absorption", "method": {"name": "r²SCAN+rVV10 by independent particles, moved to HSE06's gap, without excitons, local fields, phonons or spin–orbit coupling", "program": "dft", "known_error": "We have no test on magnets, and in our tests on 54 other crystals with direct gaps over 1.2 eV, it missed the refractive index measured below the gap by 3% on average."}, "notes": ["Spin–orbit coupling, which is left out, splits a partly filled f shell, and may change the gap and this spectrum markedly.", "The onsets share the error of HSE06's gap. We have no test on such magnets, and in our tests on four magnetic dioxides of actinides HSE06 missed the measured gap by 0.3 eV on average.", "The remaining notes are on the crystal's structure and ground state.", "A partly filled 5f shell has several states in r²SCAN, and a calculation can end in one that is up to 0.1 eV per atom above the lowest, with another gap and another ranking of the magnetic orders.", "r²SCAN puts the filled 5f levels of plutonium too high and the empty ones too low, so the real gap may be much wider than r²SCAN's, as it was by 1.5 to 2 eV in our tests of three dioxides.", "r²SCAN+rVV10 can choose the wrong magnetic order, or give one to a crystal that really has none."], "caution": "Some of these results are doubtful; see the notes after them.", "structure": {"cell": {"a": 12.352, "b": 7.535, "c": 11.549, "beta": 113.32}, "sites": [["Rb", "4e", 0, 0.5113, 0.25], ["Pu", "4a", 0, 0, 0], ["Br", "4e", 0, 0.0381, 0.25], ["Br", "8f", 0.1225, 0.3102, 0.0453], ["Br", "8f", 0.1999, 0.1845, 0.6188]], "relaxed_in": "r²SCAN+rVV10", "starting_structure": "a calculated one from the Alexandria database"}, "values": {"refractive_index_at_long_wavelengths": 1.97, "electronic_permittivity": 3.87, "refractive_index_at_589_nm": 2.32, "refractive_index_at_589_nm_by_polarisation": {"at 23° from c": 1.99, "along b": 2.35, "at 46° from a": 2.59}, "birefringence_at_long_wavelengths": 0.186, "birefringence_at_589_nm": 0.602, "abbe_number": null, "onset_of_direct_absorption_at_1_per_μm_eV": 2.05, "onset_above_band_gap_eV": 0.08, "onset_of_direct_absorption_at_10_per_μm_eV": 2.8, "direct_absorption_at_589_nm_per_μm": 6.0, "efficiency_of_an_ideal_solar_cell_0.5_μm_thick_by_direct_absorption_percent": 21.0}, "ground_state": {"method": "r²SCAN+rVV10", "program": "dft", "energy_above_hull_meV_per_atom": 52, "magnetic_order": "antiferromagnetic", "kind_of_order_is_decided_in_this_method": false}, "notes_on_the_results": {"notes": ["Every transition is moved up by 1.09 eV, which makes the least direct gap 1.96 eV, as in HSE06. That is also its band gap.", "The transition across r²SCAN+rVV10's least direct gap is forbidden or nearly so: its Kane energy 2|p|²/m is under 0.01 eV. No transition at that point up to 3.0 eV higher has a mean Kane energy of 1 eV.", "Some polarisation reaches 1 per μm at 2.04 eV, and at 2.30 eV all of them do, a spread of 0.26 eV. The first polarisation lies at 49° from a and the last at 21° from c, 84° apart.", "Up to 9 eV, the mean ε₂, smoothed by 0.1 eV, has peaks of 1.3 at 2.9 eV, 2.3 at 4.9 eV, 2.9 at 6.1 eV and 2.6 at 7.4 eV.", "Light of 589 nm lies above the direct gap, so the index there is the real part of a complex one, which we haven't tested and which can change fast with the wavelength. The mean index rises by 0.0073 from 656 to 486 nm, for an Abbe number of 177.1, which doesn't count, since the crystal absorbs at or near those wavelengths.", "Sunlight (AM1.5G) offers 15.4 mA/cm² above the band gap of 1.96 eV, of which a film 500 nm thick on a mirror, with no reflection at its front, absorbs 13.7. With only the radiative loss of a perfect absorber with that gap, a film's efficiency would be 21.0%. That is as uncertain as the absorption near the edge.", "The shift exceeds the gap that it corrects, so the strength of the absorption near the edge is uncertain. Where that absorption is strong, the index is uncertain too, even at long wavelengths. In a magnet one shift for all transitions is crude, and those within an ion's own shell, which colour many such crystals, are missing. With Pu, spin–orbit coupling could lower the edge by anything from almost nothing to about 1.2 eV, and no value from this spectrum is corrected for that. If p, d or f levels of Pu form a band edge, spin–orbit coupling mixes them, which can brighten a weak or forbidden transition, though not one that parity forbids, and can shrink the spread between polarisations. r²SCAN+rVV10 misplaces the f levels of Pu, so the transitions from or to them are unreliable.", "The remaining notes are on the crystal's structure and ground state.", "The crystal's relaxation moved far from the starting structure.", "The ground state's moments on plutonium are the spins alone, without the orbital moments that spin–orbit coupling brings. The real moments on plutonium, and their order, may be quite different, or they may vanish.", "The magnetic order is undecided, since the lowest states are too close to rank with confidence.", "The gap depends on the order: in r²SCAN+rVV10 and on the same k-points, another state, with a net moment of 4.0 μB per formula unit, has a gap that is 0.07 eV narrower."]}, "run_times": {"this_property": ["HSE06 single point with band energies, 2 runs (28 atoms, 9 k-points, bands at 7 k-points, spin-polarised): 19 to 30 min each on 32 vCPUs (Intel Xeon).", "PBEsol+U single point, 2 runs (28 atoms, 4 k-points, spin-polarised): 33 s to 1.7 min each on 4 vCPUs (Intel Xeon).", "PBEsol+U search for the lowest filling of the orbitals (28 atoms, 4 k-points, spin-polarised, light settings): 7.8 min on 4 vCPUs (Intel Xeon).", "r²SCAN+rVV10 single point with independent-particle optics, 2 runs (28 atoms, 48 k-points, spin-polarised): 4.4 min (1 k-point for the optics, 95 empty bands) and 89 min (215 empty bands, k·p interpolation between the k-points) on 16 vCPUs (Intel Xeon).", "Together these used 51 vCPU-hours."]}}